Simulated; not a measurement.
{"property": "how strain changes a hop's barrier", "host": "zinc-blende GaAs", "formula": "GaAs", "defect": "Fe on a site of Ga paired with a vacancy of Ga", "symbol": "Fe_Ga–v_Ga", "method": "Plane-wave PAW DFT, in a supercell of 256 sites with one k-point away from Γ, Gaussian smearing of 0.01 eV and no symmetry, at 0 K and without vibrations, dispersion or spin–orbit coupling. The starts are the lowest form and the highest saddle of the lowest path for long-range travel that a search with elastic bands had found in r²SCAN, without strain and with an older build. That path keeps the vacancy within 5.6 Å of the guest. r²SCAN relaxed the atoms to 0.005 eV/Å without strain, and to 0.01 at each strain of the series. The saddle, to twice those forces, came from a minimum-mode search that tested its curvature and order once but not its ends, and was mostly followed by relaxations across that mode and our own Newton steps along it. HSE06, PBEsol and DD-r²SCAN each moved the atoms again, without strain. Each method has its own lattice and elastic constants, and its cutoff's middle is 570 eV in r²SCAN, 390 eV in HSE06, 390 eV in PBEsol and 570 eV in DD-r²SCAN. DD-r²SCAN is a dielectric-dependent global hybrid on r²SCAN, whose 8.6% of exact exchange is the inverse of r²SCAN's optical permittivity. Each relaxed cell was searched for lower electronic states, with an open shell's net spin held. A strained one starts from the unstrained structure and magnetic order, so another form may come lower under strain. Dipoles come from the stress less the perfect supercell's, averaged over the defect's own symmetry. Charged formation energies have Kumagai and Oba's correction, with r²SCAN's static permittivity and its slope in the strain. Their dipoles take the band edge's own slope, in place of the program's estimated offset. A barrier is a plain difference of energies.", "known_error": "This kind missed its check against measurements. The main methods missed five measured migration volumes, all small, by 93% of their mean size on average. Only one was in a host with a gap, germanium, where r²SCAN has the right sign but over twice the size. No saddle's anisotropy was checked. A migration volume can depend on the supercell's size, mostly in oxides and Ge. In r²SCAN a larger supercell changed 13 of 77 migration volumes by over 10% and 0.5 Å³, with a median of 19% among those. Ten of them were among the 32 in oxides, and two among the five in Ge.", "definitions": "Strain and stress are positive in tension. The conventional cell's a lies along x and its b in the plane of x and y, and tensors are listed as xx, yy, zz, yz, xz and xy. The elastic dipole is minus the formation energy's slope in the strain, with the atoms' chemical potentials fixed. The relaxation volume is that energy's slope in the pressure, where 1 Å³ is 6.24 meV/GPa. It's the crystal's change of volume at a fixed number of sites. An atom's listed neighbours are only its nearest, and may leave out bonds that are over about a tenth longer. So these volumes and the series leave out the new site that a vacancy's atom may take elsewhere, which its formation volume and enthalpy would include. A charged defect's values depend on where its electrons go, and have the Fermi level tied to the valence band's top unless they name the conduction band. Where a strain splits either edge, dipoles and slopes take its mean. The barrier is the saddle's energy over the lowest form's, which needn't lie beside it, and leaves out the defect's formation. The migration dipole is the saddle's less the mean over the lowest form's orientations, and a positive migration volume means that pressure raises the barrier. Under biaxial strain the crystal is a film on the named plane with a free face, and under uniaxial stress a bar along the named direction with free sides, both by linear elasticity. Slopes are for the printed orientation under each equivalent plane or direction. The series takes at each sign the one that lowers the energy most, as if the defect could turn, and does so for the form and the saddle separately, so it gives the easiest copy of this hop, which needn't be enough for long-range travel. The barrier's slopes hold only while a strain splits the lowest form's orientations by less than kT.", "notes": ["This charge needn't be the stable one at a given Fermi level.", "PBEsol has no value for the saddle, since an atom moved 0.54 Å from r²SCAN's structure."], "host_crystal": {"space_group": "F-43m", "a_b_c_Å": {"r²SCAN": [5.668, 5.668, 5.668], "HSE06": [5.684, 5.684, 5.684], "PBEsol": [5.659, 5.659, 5.659], "DD-r²SCAN": [5.658, 5.658, 5.658]}, "volume_per_atom_Å3": {"r²SCAN": 22.76, "HSE06": 22.95, "PBEsol": 22.66, "DD-r²SCAN": 22.64}, "bulk_modulus_GPa": {"r²SCAN": 72, "HSE06": 72, "PBEsol": 69, "DD-r²SCAN": 75}, "elastic_constants_in_r²SCAN_GPa": {"C11": 117, "C12": 50, "C44": 60}, "band_gap_eV": {"r²SCAN": 0.96, "HSE06": 1.28, "PBEsol": 0.43, "DD-r²SCAN": 1.4}, "gap_under_pressure_meV_per_GPa": {"r²SCAN": 110.7, "HSE06": 117.0, "PBEsol": 107.0, "DD-r²SCAN": 113.3}}, "lowest_form": {"charge": -3, "net_spin_μB": 5, "structure_in_r²SCAN": {"point_group_within_0.04_Å": "m", "in_words": "One Fe has 4 As at 2.38 to 2.45 Å, and lies on a site of Ga, which in the perfect crystal has 4 neighbours at a mean 2.45 Å. A site of Ga, which in the perfect crystal has 4 neighbours at a mean 2.45 Å, is empty, with 4 As at 2.17 to 2.32 Å from its middle. The largest moments, in μB, are 3.60 on Fe, 0.29 on As, 0.11 on As and 0.11 on As.", "nearest_atoms_Å": ["Fe 1.39 -1.39 0.02", "As -2.64 2.64 1.25", "As -2.65 0.13 -1.27", "As -0.13 2.65 -1.27", "As -0.03 0.03 1.28", "As 2.81 -0.01 -1.42", "As 0.01 -2.81 -1.42", "As 2.83 -2.83 1.39"]}, "Bader_charges_and_volumes_in_r²SCAN": "Fe +0.81 e and 15.2 Å³; the perfect host's As -0.77 e and 28.9 Å³; the perfect host's Ga +0.77 e and 16.7 Å³", "elastic_dipole_eV": {"r²SCAN": [-6.3, -6.3, -5.9, -0.1, 0.1, 1.0], "HSE06": [-5.5, -5.5, -4.8, 0.3, -0.3, 1.8], "PBEsol": [-9.2, -9.2, -9.1, -0.1, 0.1, 0.8], "DD-r²SCAN": [-5.9, -5.9, -5.5, 0.0, 0.0, 1.2]}, "relaxation_volume_Å3": {"r²SCAN": -13.6, "HSE06": -11.7, "PBEsol": -21.2, "DD-r²SCAN": -12.3}, "relaxation_volume_with_the_Fermi_level_at_the_conduction_band_Å3": {"r²SCAN": -66.8, "HSE06": -67.9, "PBEsol": -72.6, "DD-r²SCAN": -66.7}}, "saddle": {"charge": -3, "net_spin_μB": 5, "structure_in_r²SCAN": {"point_group_within_0.04_Å": "1", "in_words": "One Fe has 4 As at 2.39 to 2.46 Å and 1 Ga at 2.86 Å, and lies on a site of Ga, which in the perfect crystal has 4 neighbours at a mean 2.45 Å. One Ga lies between the sites, with 1 As at 2.37 Å and 2 As at 2.63 to 2.67 Å. A site of Ga, which in the perfect crystal has 4 neighbours at a mean 2.45 Å, is empty, with 1 As at 2.13 Å, 2 As at 2.31 to 2.36 Å and 1 As at 3.09 Å from its middle. A site of Ga, which in the perfect crystal has 4 neighbours at a mean 2.45 Å, is empty, with 2 As at 2.17 to 2.19 Å and 2 As at 2.43 to 2.45 Å from its middle. The host's other largest moves are As by 0.65 Å and As by 0.32 Å. The largest moments, in μB, are 3.46 on Fe, 0.30 on As, 0.26 on As and 0.11 on As.", "nearest_atoms_Å": ["Ga -0.19 0.47 -0.17", "Fe 1.93 -1.08 0.95", "As -2.12 -2.34 -3.02", "As -2.53 0.71 0.06", "As -2.10 3.00 2.31", "As 0.50 0.29 -3.01", "As 0.49 -2.42 -0.39", "As 0.55 0.25 2.38", "As 0.60 2.96 -0.46", "As 3.37 0.34 -0.44", "As 3.34 -2.49 2.39"]}, "Bader_charges_and_volumes_in_r²SCAN": "Fe +0.73 e and 14.6 Å³; Ga +0.73 e and 16.6 Å³", "elastic_dipole_eV": {"r²SCAN": [-3.6, -7.9, -7.6, -0.8, -2.6, 2.1], "HSE06": [-2.5, -7.8, -7.9, -1.7, -1.9, 1.6], "DD-r²SCAN": [-2.6, -7.9, -7.7, -1.3, -2.2, 1.8]}, "relaxation_volume_Å3": {"r²SCAN": -14.0, "HSE06": -13.5, "DD-r²SCAN": -13.0}, "relaxation_volume_with_the_Fermi_level_at_the_conduction_band_Å3": {"r²SCAN": -67.2, "HSE06": -69.7, "DD-r²SCAN": -67.5}}, "hop": {"largest_moves_between_its_ends": "Ga by (0.0, 2.7, 2.7) Å", "barrier_eV": {"r²SCAN": 1.91, "HSE06": 2.0, "DD-r²SCAN": 2.01}, "migration_dipole_eV": {"r²SCAN": [2.6, -1.7, -1.4, -0.8, -2.6, 2.1], "HSE06": [2.8, -2.5, -2.6, -1.7, -1.9, 1.6], "DD-r²SCAN": [3.2, -2.1, -2.0, -1.3, -2.2, 1.8]}, "migration_volume_Å3": {"r²SCAN": -0.4, "HSE06": -1.8, "DD-r²SCAN": -0.7}, "slopes_of_the_barrier": {"meV_per_%_of_biaxial_strain": {"(0 0 1)": {"r²SCAN": -21, "HSE06": -25, "DD-r²SCAN": -27}, "(0 1 0)": {"r²SCAN": -27, "HSE06": -23, "DD-r²SCAN": -30}, "(1 0 0)": {"r²SCAN": 54, "HSE06": 75, "DD-r²SCAN": 68}}, "meV_per_%_of_strain_under_uniaxial_stress": {"[1 1 0]": {"r²SCAN": -32, "HSE06": -28, "DD-r²SCAN": -31}, "[1 -1 0]": {"r²SCAN": 12, "HSE06": 4, "DD-r²SCAN": 5}, "[1 0 -1]": {"r²SCAN": -40, "HSE06": -31, "DD-r²SCAN": -37}, "[0 1 1]": {"r²SCAN": 35, "HSE06": 54, "DD-r²SCAN": 47}, "[0 1 -1]": {"r²SCAN": 18, "HSE06": 20, "DD-r²SCAN": 20}, "[1 0 1]": {"r²SCAN": 13, "HSE06": 8, "DD-r²SCAN": 7}}}, "classical_rates_with_an_assumed_prefactor_of_1e13_per_s": {"at_400_°C": {"log10_of_hops_per_s": {"r²SCAN": -1.3, "HSE06": -2.0, "DD-r²SCAN": -2.0}, "factor_at_1_GPa_of_pressure": {"r²SCAN": 1.0, "HSE06": 1.2, "DD-r²SCAN": 1.1}, "range_of_the_methods_in_decades": 0.7}}}, "agreement_of_the_methods": "Each of the defect's volumes and slopes has 3 to 4 methods. Of the 14 that aren't close to zero, they agree on every sign, and their range is a median 23% of the largest size.", "series_in_r²SCAN": {"hydrostatic_pressure": {"volume_change_%": [-1.5, 0.0, 1.5], "pressure_GPa": [1.13, 0.0, -1.05], "lowest_form": {"mean_distance_from_Fe_to_its_4_nearest_As_Å": [2.419, 2.43, 2.44], "mean_distance_from_an_empty_site_of_Ga_to_its_neighbours_Å": [2.177, 2.212, 2.248]}, "saddle": {"mean_distance_from_Fe_to_its_4_nearest_As_Å": [2.414, 2.424, 2.433], "mean_distance_from_an_empty_site_of_Ga_to_its_neighbours_less_any_that_has_left_its_site_Å": [2.368, 2.392, 2.417]}, "barrier_eV": [1.91, 1.913, 1.915]}, "biaxial_strain_on_(0 0 1)_unless_another_is_named": {"strain_%": [-2.0, -1.0, 0.0, 1.0, 2.0], "stress_GPa": [-2.68, -1.29, 0.0, 1.2, 2.31], "volume_change_per_unit_strain": 1.15, "lowest_form": {"plane": ["(0 0 1)", "(0 0 1)", null, "(0 1 0)", "(0 1 0)"], "mean_distance_from_Fe_to_its_4_nearest_As_Å": [2.417, 2.423, 2.43, 2.439, 2.447], "mean_distance_from_an_empty_site_of_Ga_to_its_neighbours_Å": [2.162, 2.186, 2.212, 2.24, 2.272]}, "saddle": {"plane": ["(1 0 0)", "(1 0 0)", null, "(0 1 0)", "(0 1 0)"], "mean_distance_from_Fe_to_its_4_nearest_As_Å": [2.408, 2.416, 2.424, 2.431, 2.437], "mean_distance_from_an_empty_site_of_Ga_to_its_neighbours_less_any_that_has_left_its_site_Å": [2.359, 2.375, 2.392, 2.41, 2.431]}, "barrier_eV": [1.803, 1.86, 1.913, 1.876, 1.813]}, "uniaxial_stress_along_[1 1 0]_unless_another_is_named": {"strain_%": [-1.0, 0.0, 1.0], "stress_GPa": [-1.26, 0.0, 1.19], "volume_change_per_unit_strain": 0.56, "lowest_form": {"direction": ["[1 -1 0]", null, "[1 1 0]"], "mean_distance_from_Fe_to_its_4_nearest_As_Å": [2.428, 2.43, 2.434], "mean_distance_from_an_empty_site_of_Ga_to_its_neighbours_Å": [2.2, 2.212, 2.226]}, "saddle": {"direction": ["[0 1 1]", null, "[1 0 -1]"], "mean_distance_from_Fe_to_its_4_nearest_As_Å": [2.422, 2.424, 2.428], "mean_distance_from_an_empty_site_of_Ga_to_its_neighbours_less_any_that_has_left_its_site_Å": [2.381, 2.392, 2.401]}, "barrier_eV": [1.887, 1.913, 1.878]}}, "run_times": ["r²SCAN relaxation and search for lower states of the perfect supercell, in the DFT code (256 atoms): 332 s on 32 vCPUs (AMD EPYC).", "r²SCAN relaxation and search for lower states, in the DFT code (255 atoms): 2,228 s on 32 vCPUs (Intel Xeon).", "r²SCAN relaxations and searches for lower states under strain of the perfect supercell, in the DFT code, 8 runs (256 atoms): 586 to 1,275 s each on 32 vCPUs (AMD EPYC).", "r²SCAN relaxations and searches for lower states under strain, in the DFT code (255 atoms): 6,748 s on 32 vCPUs (AMD EPYC).", "r²SCAN saddle search and search for lower states, in the DFT code (255 atoms): 6,320 s on 32 vCPUs (AMD EPYC).", "r²SCAN saddle searches and searches for lower states under strain, in the DFT code (255 atoms): 8,703 s on 32 vCPUs (AMD EPYC).", "HSE06 relaxation and search for lower states of the perfect supercell, in the DFT code (256 atoms): 90 s on one H200.", "HSE06 relaxation and search for lower states, in the DFT code (255 atoms): 195 s on one H100.", "HSE06 saddle search and search for lower states, in the DFT code (255 atoms): 297 s on one H100.", "PBEsol relaxation and search for lower states of the perfect supercell, in the DFT code (256 atoms): 171 s on 32 vCPUs (AMD EPYC).", "PBEsol relaxation and search for lower states, in the DFT code (255 atoms): 723 s on 32 vCPUs (AMD EPYC 9755).", "PBEsol saddle search and search for lower states, in the DFT code (255 atoms): 6,253 s on 32 vCPUs (Intel Xeon Platinum 8488C).", "DD-r²SCAN relaxation and search for lower states of the perfect supercell, in the DFT code (256 atoms): 180 s on one H100.", "DD-r²SCAN relaxation and search for lower states, in the DFT code (255 atoms): 229 s on one H100.", "DD-r²SCAN saddle search and search for lower states, in the DFT code (255 atoms): 306 s on one H100."]}